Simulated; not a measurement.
{"series": "Pt(CH3)(CO)*, on the clean faces of conductors", "what_changes": "the face", "about": "These values are gathered from the members' own records, and the series may have further members that aren't given here. A pair of members is compared in the methods that have both. The methods disagree on it if two put it in opposite orders, each by more than any stated margin, and it's otherwise too close to tell if one is within that margin. Signs are counted likewise. A percentage is null where the mean size is within the margin. Agreement between methods doesn't show that they're right.", "quantities": [{"quantity": "the energy of Pt(solid) + 2 CH4(g) + H2O(g) → Pt(CH3)(CO)* + 3.5 H2(g), in eV", "methods_and_checks": ["Plane-wave PAW DFT. rev-vdW-DF2 made the structures and vibrations, from starts that learned potentials proposed, and r²SCAN+rVV10, optB88-vdW and RPBE are single points on those structures. optB88-vdW is close kin to rev-vdW-DF2, so their agreement shows little, and RPBE has no dispersion, so it binds large fragments too weakly. A star marks what is adsorbed. Each fragment is alone in its cell on a clean face, where a film that grows is crowded and rough. Energies are electronic, with no zero-point energy unless they say so. Against 9 binding energies of H, O and small molecules on Ru, Rh and Ir, derived from measurements, the mean absolute error was 0.33 eV (29% of the mean size) in rev-vdW-DF2, 0.49 (43%) in r²SCAN+rVV10, 0.33 (29%) in optB88-vdW and 0.29 (25%) in RPBE. In rev-vdW-DF2, all of them were too strong. RPBE's error is mostly that of NH₃ and two alkanes, which it binds too weakly or not at all. In rev-vdW-DF2, 7 differences between them of over 0.2 eV (0.61 on average) were 25% off, and 100% had the right sign. So rev-vdW-DF2 missed our pass mark (0.2 eV and 25%, with differences under 50% off and 85% right in sign). Trends between faces are barely tested. No measured case had a halogen, a precursor or a large ligand, or was on Mo or a compound. In all 26 whole reactions that were checked against tabulated enthalpies (of metal halides, carbonyls and RuO₄), all four methods put the way from the gaseous precursor to the film too far uphill, by a mean 1.6 to 1.9 eV a molecule (47% to 57% of the mean size). Their spread doesn't show this error, and how it's shared among the steps is unknown."], "members": [{"member": "Pt(111)", "rev-vdW-DF2": 1.95, "r²SCAN+rVV10": 2.0, "optB88-vdW": 1.86, "RPBE": 2.56}, {"member": "PtSi(011)", "note": "It has a pose 0.21 eV lower in rev-vdW-DF2 that counts as broken, though its Pt–C distance is only 2.67 Å, so its energy depends on where a bond is taken to end. In DFT 2 of its 7 starts didn't stay whole, and the lowest of those became Pt(CO)* + CH3*, so this minimum may be a high and short-lived one, whose energy is no guide to how strongly the face binds it.", "rev-vdW-DF2": 1.84, "r²SCAN+rVV10": 1.92, "optB88-vdW": 1.76, "RPBE": 2.11}], "agreement": {"margin": 0.05, "all methods but RPBE": {"on_each_member's_sign": {"agree": 2, "disagree": 0}, "on_each_pair's_order": {"agree": 1, "disagree": 0}}, "all methods": {"on_each_member's_sign": {"agree": 2, "disagree": 0}, "on_each_pair's_order": {"agree": 1, "disagree": 0}}, "r²SCAN+rVV10 against rev-vdW-DF2": {"on_each_member's_sign": {"agree": 2, "disagree": 0}, "on_each_pair's_order": {"agree": 1, "disagree": 0}, "mean_difference": 0.065, "mean_absolute_difference_as_percent_of_the_mean_size": 3.4, "mean_absolute_difference_in_changes_between_members_as_percent_of_their_mean_size": 27.3}, "optB88-vdW against rev-vdW-DF2": {"on_each_member's_sign": {"agree": 2, "disagree": 0}, "on_each_pair's_order": {"agree": 1, "disagree": 0}, "mean_difference": -0.085, "mean_absolute_difference_as_percent_of_the_mean_size": 4.5, "mean_absolute_difference_in_changes_between_members_as_percent_of_their_mean_size": 9.1}, "RPBE against rev-vdW-DF2": {"on_each_member's_sign": {"agree": 2, "disagree": 0}, "on_each_pair's_order": {"agree": 1, "disagree": 0}, "mean_difference": 0.44, "mean_absolute_difference_as_percent_of_the_mean_size": 23.2, "mean_absolute_difference_in_changes_between_members_as_percent_of_their_mean_size": 309.1}}}]}